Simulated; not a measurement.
{"formula": "Ni2NbSn", "space_group": "P6_3/mmc", "property": "Mössbauer parameters", "of": {"nucleus": "119Sn"}, "method": {"name": "r²SCAN", "program": "dft", "known_error": "In our tests its isomer shifts missed 27 measured ones by 0.12 mm/s on average, and its splittings were typically a quarter off, and too large for tin(II)."}, "notes": ["The parameters are for atoms at rest. Velocities are for the γ ray of 23.87 keV. The splitting has the sign of eQVzz, for the excited level's tabulated quadrupole moment Q of −132 mb (Stone, IAEA, INDC(NDS)-0833, 2021).", "The isomer shift is against CaSnO₃ or SnO₂, from the density at the nucleus by a straight line that is fitted to the measured shifts of 27 sites. How well it ranks similar crystals hasn't been tested.", "Spin–orbit coupling is left out, which can move the gradients at and beside Sn. In our tests it moved some heavy elements' by next to nothing, and Bi's in Bi₂Se₃ by over half."], "caution": "The crystal's structure or ground state is in some doubt; see the notes after the results.", "values": {"sites": {"Sn": {"isomer_shift_mm_per_s": 1.34, "quadrupole_splitting_mm_per_s": -1.07, "Vzz_1e21_V_per_m2": 12.9, "asymmetry": 0, "Vzz_axis": "along c"}}}, "structure": {"cell": {"a": 4.188, "c": 7.814}, "sites": [["Ni", "4f", "1/3", "2/3", 0.5941], ["Nb", "2c", "1/3", "2/3", 0.25], ["Sn", "2a", 0, 0, 0]], "relaxed_in": "r²SCAN", "starting_structure": "a calculated one from the Alexandria database"}, "ground_state": {"method": "r²SCAN", "program": "dft", "energy_above_hull_meV_per_atom": 41, "magnetic_order": "none"}, "notes_on_the_results": {"notes": ["By Löwdin's projections, Sn's valence shell holds 1.31 s and 3.19 p electrons, of which the p orbital along the axis of Vzz holds 1.00 electrons, and the two across it 1.09 each on average. These counts move charge from anions to cations, so they compare only between sites with like neighbours, and to about 0.03 electron. In our tests an imbalance of under 0.2 electron followed the gradient poorly. In a few test crystals an s electron was worth about +3.6 mm/s of shift, and a p electron −0.4.", "The remaining notes are on the crystal's structure and ground state.", "Learned potentials relaxed some other structures of this formula and put them higher, and DFT didn't calculate them, so one may still be lower."]}, "run_times": {"this_property": ["r²SCAN single point with electric field gradients (8 atoms, 4,400 k-points): 19 s on 16 vCPUs (AMD EPYC).", "r²SCAN single point with electric field gradients (8 atoms, 1,800 k-points): 23 s on 4 vCPUs (AMD EPYC).", "r²SCAN single point (8 atoms, 1,008 k-points): 19 s on 4 vCPUs (AMD EPYC).", "Together these used 7.9 vCPU-minutes."]}}